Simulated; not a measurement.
{"formula": "Pb4FeSb6S14", "space_group": "P2_1/c", "property": "the electronic and static permittivities, Born charges and optical vibrations at Γ", "method": {"name": "the dielectric response, starting from the crystal as relaxed in r²SCAN+D4", "program": "our DFT code", "run_in": "r²SCAN+D4, with PBEsol+U's ε∞", "by_quantity": ["birefringence: PBEsol+U, on the structure from r²SCAN+D4, of the electrons alone, at long wavelengths; in size", "electronic permittivity: PBEsol+U, on the structure from r²SCAN+D4", "refractive index: PBEsol+U, on the structure from r²SCAN+D4, of the electrons alone, at long wavelengths"], "in_general": "Perturbation theory gives the electronic permittivity and, except in most magnets, the Born charges. Where it can't take the ground state's functional, another stands in. Harmonic vibrations give the ions' part. Against measurements, r²SCAN's electronic permittivity was typically 5% off (HSE06's 2%), at worst 31% high or 66% low, and the top frequency 3%. Across 120 crystals, r²SCAN's static permittivity was typically 4% off below 20, and 21% above. Our DFT code gives the electrons' response and force constants. A repeat uses VASP. Our own scripts take slopes where runs give only forces or Berry phases, impose symmetry and sum rules, find the modes, and apply Gonze and Lee's formulas."}, "caution": "Some of these results are doubtful; see the notes after them.", "values": {"electronic_permittivity": "12.53 (in PBEsol+U, on the structure from r²SCAN+D4)", "static_permittivity": 46.4, "refractive_index": "3.54 (in PBEsol+U, on the structure from r²SCAN+D4)", "birefringence": "0.44 (in PBEsol+U, on the structure from r²SCAN+D4)", "lowest_optical_vibration_at_Γ_in_cm⁻¹": "21 (in r²SCAN+D4)", "highest_vibration_at_Γ_without_the_longitudinal_shift_in_cm⁻¹": "340 (in r²SCAN+D4)", "highest_vibration_at_Γ_with_the_longitudinal_shift_in_cm⁻¹": 343}, "structure": {"cell": {"a": 4.058, "b": 19.207, "c": 15.644, "beta": 91.95}, "sites": [["Pb", "4e", 0.0366, 0.1388, 0.1783], ["Pb", "4e", 0.0653, 0.2422, 0.4211], ["Fe", "2a", 0, 0, 0], ["Sb", "4e", 0.3667, 0.6599, 0.8729], ["Sb", "4e", 0.3668, 0.552, 0.104], ["Sb", "4e", 0.3971, 0.0601, 0.8174], ["S", "4e", 0.0135, 0.6033, 0.5815], ["S", "4e", 0.0284, 0.0064, 0.2844], ["S", "4e", 0.0525, 0.1039, 0.5007], ["S", "4e", 0.0951, 0.2025, 0.7202], ["S", "4e", 0.4197, 0.7305, 0.4518], ["S", "4e", 0.4436, 0.6604, 0.1857], ["S", "4e", 0.4757, 0.5443, 0.4063]], "relaxed_in": "r²SCAN+D4", "starting_structure": "a measured one from the Crystallography Open Database"}, "notes_on_the_results": {"notes": ["Our DFT code calculated the vibrations at Γ and the Born charges in r²SCAN+D4, from the forces and the Berry phases with atoms moved, for the relaxed crystal, in its magnetic order. Perturbation theory here doesn't take that functional with spin, so the electronic permittivity is PBEsol+U's, on the same structure. HSE06 gave no electronic permittivity. The response to a field didn't converge with the k-points of our usual mesh, and no finer one was run. So PBEsol stood in, with a U of 3.5 eV on Fe. In our tests PBEsol+U's value was 8 to 34% above HSE06's in seven magnets, so it doesn't compare well with another crystal's in HSE06.", "Electronic permittivity ε∞, with the ions held: 10.98 along b, and from 12.52 to 14.09 in the plane of a and c, with a mean of 12.53. Well below the gap and above the vibrations, the mean gives a refractive index of 3.540, and the birefringence is 0.440.", "Born charges in e, as means over directions, with their range over an element's sites: Pb +3.98 to +4.15, Fe +2.61, Sb +3.95 to +4.00, S −3.50 to −2.65.", "Static permittivity, with the ions free and the cell held: 40.9 along b, and from 45.8 to 52.6 in the plane of a and c, with a mean of 46.4. Of the 33.9 that the ions add to the mean, 3.89 comes from the vibration at 143 cm⁻¹ (kinetic energy 78% S and 17% Sb) and 2.89 from that at 32 cm⁻¹ (72% Pb, 12% Sb and 10% Fe). The lowest vibration that adds 0.1 or more is at 21 cm⁻¹ (45% Pb, 33% Sb and 17% S), and adds 0.11. The polar vibrations' mean frequency, weighted by what each adds and taken over inverse squares, is 57 cm⁻¹.", "Optical vibrations at Γ, without the longitudinal shift, run from 21 to 340 cm⁻¹, and number 147. The lowest one's kinetic energy is 45% Pb, 33% Sb and 17% S, and the highest one's 80% S and 15% Sb. With the field that a long polar wave brings, the highest frequency in any direction is 343 cm⁻¹.", "A comparison in PBEsol, with a U of 3.5 eV on Fe, without dispersion forces, on the crystal relaxed again, gave no result. One of its runs stopped before its end."], "on_the_method": {"caveats": ["Our DFT code calculated the vibrations at Γ and the Born charges in r²SCAN+D4, from the forces and the Berry phases with atoms moved, for the relaxed crystal, in its magnetic order. Perturbation theory here doesn't take that functional with spin, so the electronic permittivity is PBEsol+U's, on the same structure. HSE06 gave no electronic permittivity. The response to a field didn't converge with the k-points of our usual mesh, and no finer one was run. So PBEsol stood in, with a U of 3.5 eV on Fe. In our tests PBEsol+U's value was 8 to 34% above HSE06's in seven magnets, so it doesn't compare well with another crystal's in HSE06."]}}, "run_times": {"this_calculation": ["Our DFT code, r²SCAN+D4 finite-difference Γ-point phonons with their ground state, with its SCF unconverged (50 atoms, 20 k-points, spin-polarised): 7.9 min on 16 vCPUs (AMD EPYC).", "Our DFT code, r²SCAN+D4 finite-difference Γ-point phonons with their ground state (50 atoms, 20 k-points, spin-polarised): 13 h on 16 vCPUs (Intel Xeon).", "Our DFT code, r²SCAN+D4 single point with Berry-phase polarisation, with its SCF unconverged, 59 runs (50 atoms, 54 k-points, spin-polarised): 28 min to 2.1 h each on 16 vCPUs, summing to 44 h.", "Our DFT code, r²SCAN+D4 single point with Berry-phase polarisation, 69 runs (50 atoms, 54 k-points, spin-polarised): 18 min to 1.7 h each on 16 vCPUs, summing to 54 h.", "Our DFT code, r²SCAN+D4 single point with Berry-phase polarisation, 7 runs (50 atoms, 54 k-points, spin-polarised): 30 to 39 min each on 32 vCPUs (AMD EPYC), summing to 3.9 h.", "Our DFT code, HSE06 single point (50 atoms, 8 k-points, spin-polarised): 7.0 min on 16 vCPUs (AMD EPYC).", "Our DFT code, HSE06 DFPT permittivity and Born charges with their ground state, with its SCF unconverged (50 atoms, 8 k-points, spin-polarised): 6.7 min on 32 vCPUs (AMD EPYC).", "Our DFT code, HSE06 DFPT permittivity and Born charges with their ground state (50 atoms, 8 k-points, spin-polarised): 16 h on 32 vCPUs (AMD EPYC).", "Our DFT code, PBEsol+U single point, 4 runs (50 atoms, spin-polarised): from 39 s (8 k-points) to 2.5 min (40 k-points) on 16 vCPUs, summing to 5.7 min.", "Our DFT code, PBEsol+U search for the lowest filling of the orbitals (50 atoms, 4 k-points, spin-polarised, light settings): 63 s on 16 vCPUs (Intel Xeon).", "Our DFT code, PBEsol+U single point with band energies, 4 runs (50 atoms, 40 k-points, spin-polarised): from 85 s (bands at 36 k-points) to 2.2 min (bands at 43 k-points) on 16 vCPUs, summing to 6.6 min.", "Our DFT code, PBEsol+U DFPT permittivity and Born charges with their ground state (50 atoms, 8 k-points, spin-polarised): 21 min on 16 vCPUs (AMD EPYC).", "Our DFT code, PBEsol+U DFPT permittivity and Born charges with their ground state, 2 runs (50 atoms, spin-polarised): 22 min (20 k-points, 48-point k-mesh for the field's response in a reduced basis) and 2.2 h (80 k-points) on 32 vCPUs (AMD EPYC).", "Our DFT code, PBEsol+U relaxation (50 atoms, 8 k-points, spin-polarised, 11 steps): 2.6 min on 16 vCPUs (AMD EPYC).", "Our DFT code, PBEsol+U DFPT Γ-point phonons, permittivity and Born charges with their ground state, unfinished (50 atoms, 20 k-points, spin-polarised): 20 h on 32 vCPUs (Intel Xeon).", "Together these used 3162 vCPU-hours."]}}